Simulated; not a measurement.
{"material": "R-3m Bi(01-12) on Fm-3m VN(100)", "family": "joints between two conductors", "design": {"substrate": "VN", "film": "Bi", "fit": 1}, "method": "One abrupt interface between two stoichiometric slabs in vacuum, at 0 K, with the film strained to the substrate. Indices are on the axes of each space group's standard setting. Each crystal was relaxed beforehand in r²SCAN+rVV10 in VASP. The learned potential PET-MAD ranked its faces and endings, and with D3 chose the arrangement, and but for magnetic metals and some other magnets set the film's thinning and inner displacements and each slab's far face, which DFT holds as they are. r²SCAN+rVV10 in our DFT code (PAW, 480 eV, dipole correction) relaxed up to 6 Å on each side of the interface, and the same atoms of each slab alone, for up to three pairs of endings. The values are those of the pair with the highest work of separation less the cost of its two cuts, which is the potential's less what the bare slabs gain in DFT.", "check_against_measurements": {"summary": "The works were compared with published values for 30 pairs. The 6 pairs of solid elements, whose values rest on estimated surface energies, were 0.27 J/m² off (root mean square), but the 24 of a metal on a carbide, nitride or boride, mostly measured as liquid drops and then raised by 28% (the median by which the solid metals' calculated surface energies exceed their liquids' measured surface tensions), were 1.3 J/m² too high on average, and their differences hardly beat predicting none (1.15 against 1.26 J/m²). The work functions of 41 faces, nearly all of elements, were 0.31 eV off, and 0.11 eV too low on average. Works between other compounds, and the distance, are unchecked. About a fifth of the library was added after this comparison: most of its magnets, ordered alloys and semimetals, every crystal of over 24 atoms, and those with Pr, Nd or a noble gas.", "properties": {"work of separation": {"bar": "missed, with an error in a change of 1.18 J/m², against a bar of 0.45 and 1.44 for predicting no change", "least_change_taken_as_resolved": "1.45 J/m²"}, "contact potential": {"bar": "missed, with an error in a change of 0.41 eV, against a bar of 0.30 and 0.82 for predicting no change", "least_change_taken_as_resolved": "0.45 eV"}}}, "warnings": ["VN is taken to have no magnetic order, and so has no spin here, whether or not r²SCAN would give it a moment.", "So thin a slab of Bi(01-12) tends to pair its four planes into two bilayers, and then lacks the bulk's interior.", "Nothing tests how far the two crystals would react in time, or whether this interface could be grown. Other faces, endings or oxygen contents can give very different values."], "caution": "Some of these results are doubtful; see the notes after them.", "substrate": {"formula": "VN", "space_group": "Fm-3m", "lattice_lengths_A": [4.099, 4.099, 4.099], "face": "(100)", "cells_in_the_ending": 1, "outer_planes_before_relaxing": "VN, VN at 2.0 Å", "on_the_relaxed_bare_face": "each element's outermost atom lies at a depth of 0.0 Å for N and 0.3 Å for V", "bare_work_function_eV": 3.74}, "film": {"formula": "Bi", "space_group": "R-3m", "lattice_lengths_A": [4.524, 4.524, 12.052], "face": "(01-12)", "cells_in_the_ending": 1, "outer_planes_before_relaxing": "Bi₂, Bi₂ at 3.4 Å", "note": "The lattice lengths are the unstrained crystal's, and the bare levels the strained film's.", "bare_work_function_eV": 4.06}, "fit": "2 cells of Bi(01-12) on 5 of VN(100), with [2-201] along [01-3], in 42.0 Å² and 76 atoms; the film is strained by +1.3% and −4.3% in the plane and +1.2% along its normal", "values": {"work_of_separation_J_per_m2": 0.74, "shortest_distance_across_A": 3.16, "contact_potential_eV": 0.32}, "standard_errors": {"contact_potential_eV": 0.13}, "definitions": {"work_of_separation_J_per_m2": "The energy to part the interface into two relaxed slabs, with the film still strained.", "shortest_distance_across_A": "The shortest distance between an atom of the substrate and one of the film.", "contact_potential_eV": "The film's work function less the substrate's, on the bare faces that join.", "standard_errors": "Rough allowances for tied endings, a field in a slab, charge in r²SCAN's bands or a semimetal's gap on the k-mesh. They aren't statistical, and leave out the method's own error."}, "search": ["the learned potential PET-MAD, with D3's dispersion, relaxed 32 placings, and has a work of separation of 0.94 J/m² for this one", "VN ends, before relaxing and in one cell of its face, in VN, VN at 2.0 Å", "Bi ends, before relaxing and in one cell of its face, in Bi₂, Bi₂ at 3.4 Å"], "other_endings": [], "bonding": "shortest distance across 3.16 Å (Bi–N, the film's atom first); contacts within 1.17 times their covalent radii and 0.7 Å of both atoms' shortest: Bi–V 9.5 per nm² at 3.19–3.26 Å", "structure": {"cell_A": [[2.899, 5.797, 0.0], [-5.797, 2.899, 0.0], [0.0, 0.0, 38.4]], "symbols": "V N V N V N V N V N V N V N V N V N V N V N V N V N V N V N V N V N V N V N V N V N V N V N V N V N V N V N V N V N V N Bi Bi Bi Bi Bi Bi Bi Bi Bi Bi Bi Bi Bi Bi Bi Bi", "substrate_atoms": 60, "positions_from_the_learned_potential_A": [[-1.45, 4.35, 7.9], [-2.89, 5.8, 7.65], [-2.9, 2.9, 9.7], [-1.45, 4.35, 9.81], [-1.45, 4.35, 11.85], [-2.9, 2.9, 11.85], [-2.6, 2.86, 13.77], [-1.22, 4.32, 13.9], [-1.36, 4.33, 16.03], [-2.65, 2.84, 15.89], [-2.72, 2.96, 17.87], [-1.2, 4.31, 18.01], [-1.45, 7.25, 7.9], [-5.79, 2.9, 7.65], [-2.9, 5.79, 9.7], [-1.45, 7.24, 9.81], [-1.45, 7.25, 11.85], [-2.9, 5.8, 11.85], [-2.57, 5.8, 13.77], [-1.23, 7.27, 13.89], [-1.27, 7.35, 16.06], [-2.68, 5.84, 15.9], [-2.71, 5.68, 17.87], [-1.23, 7.2, 17.96], [-4.35, 4.35, 7.9], [0.0, 2.9, 7.65], [-2.9, 8.69, 9.7], [-4.34, 4.35, 9.81], [-4.35, 4.35, 11.85], [0.0, 0.0, 11.85], [-5.49, 2.95, 13.76], [-4.08, 4.35, 13.92], [-4.04, 4.34, 16.07], [-5.56, 2.92, 15.89], [-5.68, 2.87, 17.88], [-4.16, 4.31, 18.1], [1.45, 4.35, 7.9], [0.0, 5.8, 7.65], [0.0, 2.9, 9.7], [1.45, 4.35, 9.81], [1.45, 4.35, 11.85], [-0.0, 2.9, 11.85], [0.27, 2.84, 13.8], [1.67, 4.34, 13.9], [1.65, 4.4, 16.02], [0.22, 2.88, 15.92], [0.34, 2.91, 17.83], [1.71, 4.31, 18.08], [-1.45, 1.45, 7.9], [-2.89, 2.9, 7.65], [0.0, 5.79, 9.7], [-1.45, 1.45, 9.81], [-1.45, 1.45, 11.85], [-0.0, 5.8, 11.85], [0.23, 5.8, 13.8], [-1.22, 1.42, 13.9], [-1.25, 1.29, 16.03], [0.14, 5.78, 15.89], [0.29, 5.71, 17.83], [-1.25, 1.46, 17.99], [1.11, 3.75, 30.75], [-0.63, 0.76, 30.53], [-0.44, 0.81, 27.48], [0.76, 3.63, 27.62], [-3.18, 2.31, 24.13], [-0.59, 0.63, 24.12], [-0.36, 0.71, 21.05], [0.72, 3.61, 21.14], [-3.24, 2.3, 30.75], [-2.08, 5.11, 30.53], [-1.89, 5.16, 27.48], [-3.58, 2.18, 27.62], [0.96, 3.69, 24.22], [-2.11, 5.21, 24.1], [-1.88, 5.3, 21.03], [-3.41, 2.25, 21.06]], "relaxed_positions_A": [[-1.45, 4.35, 7.9], [-2.89, 5.8, 7.65], [-2.9, 2.9, 9.7], [-1.45, 4.35, 9.81], [-1.45, 4.35, 11.85], [-2.9, 2.9, 11.85], [-2.89, 2.7, 13.79], [-1.44, 4.36, 13.83], [-1.52, 4.3, 15.96], [-2.92, 2.93, 15.91], [-2.88, 2.8, 17.89], [-1.42, 4.36, 17.95], [-1.45, 7.25, 7.9], [-5.79, 2.9, 7.65], [-2.9, 5.79, 9.7], [-1.45, 7.24, 9.81], [-1.45, 7.25, 11.85], [-2.9, 5.8, 11.85], [-3.06, 5.76, 13.8], [-1.55, 7.24, 13.89], [-1.33, 7.25, 15.99], [-2.84, 5.83, 15.9], [-2.93, 5.76, 17.87], [-1.46, 7.23, 18.0], [-4.35, 4.35, 7.9], [0.0, 2.9, 7.65], [-2.9, 8.69, 9.7], [-4.34, 4.35, 9.81], [-4.35, 4.35, 11.85], [0.0, 0.0, 11.85], [-5.85, 3.0, 13.81], [-4.31, 4.26, 13.93], [-4.35, 4.46, 16.06], [-5.79, 2.92, 15.97], [-5.88, 3.0, 17.91], [-4.32, 4.31, 18.1], [1.45, 4.35, 7.9], [0.0, 5.8, 7.65], [0.0, 2.9, 9.7], [1.45, 4.35, 9.81], [1.45, 4.35, 11.85], [0.0, 2.9, 11.85], [0.2, 2.91, 13.81], [1.45, 4.44, 13.91], [1.49, 4.27, 16.03], [-0.04, 2.9, 15.9], [0.13, 2.94, 17.88], [1.49, 4.39, 18.08], [-1.45, 1.45, 7.9], [-2.89, 2.9, 7.65], [0.0, 5.79, 9.7], [-1.45, 1.45, 9.81], [-1.45, 1.45, 11.85], [0.0, 5.8, 11.85], [-0.01, 5.94, 13.83], [-1.38, 1.52, 13.93], [-1.51, 1.43, 16.06], [0.02, 5.74, 15.89], [0.05, 5.85, 17.82], [-1.42, 1.52, 18.11], [1.03, 3.77, 30.68], [-0.7, 0.78, 30.47], [-0.52, 0.83, 27.42], [0.69, 3.65, 27.56], [-3.34, 2.29, 24.15], [-0.78, 0.59, 24.12], [-0.52, 0.68, 21.02], [0.47, 3.6, 20.98], [-3.32, 2.32, 30.68], [-2.15, 5.13, 30.47], [-1.97, 5.17, 27.42], [-3.66, 2.2, 27.56], [0.78, 3.65, 24.18], [-2.3, 5.19, 24.04], [-2.06, 5.37, 20.91], [-3.58, 2.28, 21.03]], "largest_force_eV_per_A": 0.069}, "notes_on_the_results": {"warnings": ["Bi has few states at its Fermi level, which its faces, strain or doping can therefore move, and it's calculated without spin–orbit coupling. On this k-mesh its slab shows a gap of 0.27 eV, within which that level is unsure, and the standard errors allow half of it."]}, "run_times": ["structure search with the learned potential PET-MAD and D3 (76 atoms): 135 s on 16 vCPUs (AMD EPYC).", "r²SCAN+rVV10 relaxation of a slab in our DFT code, 3 runs (16 to 76 atoms): 32 to 586 s each on 16 vCPUs (AMD EPYC).", "r²SCAN+rVV10 single point of a slab in our DFT code (76 atoms): 251 s on 60 vCPUs (Intel Xeon).", "r²SCAN+rVV10 single point of a slab in our DFT code, 2 runs (16 to 60 atoms): 39 to 111 s each on 16 vCPUs (AMD EPYC)."]}